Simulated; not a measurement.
{"formula": "SrFe3(PO4)3", "space_group": "Imma", "property": "effective masses", "method": {"name": "r²SCAN+U without spin–orbit coupling or phonons, as the bare bands' conductivity masses, averaged over each edge's carriers at 300 K", "program": "The DFT code and BoltzTraP2 26.3.1"}, "notes": ["A carrier's mass is the harmonic mean over directions.", "The distance to the next band is the least at one k-point, among the states within 0.1 eV of the edge.", "The moments are held in their order, which a real crystal may have lost at 300 K. Another order, even of nearly the same energy, can halve or double a heavy mass.", "Values are capped at 50 mₑ. A heavier mass is only rough, and the interpolation's noise can make it far too light.", "These masses can depend strongly on the U, and with the same U two codes differed by a quarter in one of our tests. Real carriers in such a crystal may hop as small polarons, which are left out.", "The remaining notes are on the crystal's structure and ground state.", "In our tests on oxides, the gap in r²SCAN with a U missed measured ones by 0.5 eV on average, and was about as often too wide as too narrow.", "r²SCAN+U can choose the wrong magnetic order, or give one to a crystal that really has none."], "caution": "Some of these results are doubtful; see the notes after them.", "values": {"electron_mass_mₑ": 32, "electron_masses_by_direction_mₑ": {"along a": 17, "along c": 31, "along b": "over 50"}, "electron_density_of_states_mass_mₑ": 16, "effective_density_of_conduction_states_at_300_K_per_cm3": 1.7e+21, "distance_to_the_next_conduction_band_of_its_spin_eV": 0.0, "hole_mass_mₑ": 28, "hole_masses_by_direction_mₑ": {"along a": 9.6, "along c": "over 50", "along b": "over 50"}, "hole_density_of_states_mass_mₑ": 20, "effective_density_of_valence_states_at_300_K_per_cm3": 2.2e+21, "distance_to_the_next_valence_band_of_its_spin_eV": 0.0}, "structure": {"cell": {"a": 10.484, "b": 13.47, "c": 6.542}, "sites": [["Sr", "4e", 0, 0.25, 0.4002], ["Fe", "4a", 0, 0, 0], ["Fe", "8g", 0.25, 0.6321, 0.25], ["P", "4e", 0, 0.25, 0.9052], ["P", "8g", 0.25, 0.0733, 0.25], ["O", "8h", 0, 0.1574, 0.0417], ["O", "8i", 0.1164, 0.25, 0.76], ["O", "16j", 0.1386, 0.0012, 0.796], ["O", "16j", 0.2103, 0.1363, 0.4329]], "relaxed_in": "r²SCAN+U (U = 2.5 eV on Fe)", "starting_structure": "a measured one from the Crystallography Open Database"}, "ground_state": {"method": "r²SCAN+U", "program": "dft", "energy_above_hull_meV_per_atom": 0, "magnetic_order": "antiferromagnetic"}, "notes_on_the_results": {"notes": ["Electrons: 16.7 mₑ along a, 30.6 along c and over 1700 along b, with a harmonic mean of 32.2. Their density-of-states mass, with all bands and valleys, is 16.5 mₑ. At the edge's own wavevector, the next band of its spin lies 0.06 eV higher. Among the states within 0.1 eV of the edge, that vertical distance falls to zero.", "Holes: 9.58 mₑ along a, 240 along c and over 4400 along b, with a harmonic mean of 27.6. Their density-of-states mass, with all bands and valleys, is 20.0 mₑ. Two bands of one spin meet at the edge.", "The magnetic cell is twice as large as the crystal's primitive cell. That folds the bands, so the next band can be the same one, brought from another wavevector."], "on_the_method": {"known_error": "We have no test on magnets or on bands as narrow as its electrons' and holes', whose masses depend strongly on the functional and the U, and whose real carriers often hop as small polarons."}}, "run_times": {"this_property": ["r²SCAN+U single point with band energies, 8 runs (76 atoms, 48 k-points, spin-polarised): from 40 s (bands at 1 k-point) to 7.5 min (bands at 160 k-points) on 16 vCPUs (AMD EPYC), summing to 29 min.", "BoltzTraP2, band interpolation and Boltzmann transport (76 atoms, 20 bands, 89 irreducible k-points): 3 s on 4 vCPUs (AMD EPYC).", "Together these used 7.8 vCPU-hours."]}}